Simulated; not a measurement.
{"formula": "C18H14Cl2OTi", "space_group": "P-1", "property": "spin–orbit splittings at the band edges", "method": {"name": "r²SCAN with spin–orbit coupling", "program": "dft", "known_error": "In our tests on 11 semiconductors with no atom heavier than tellurium, r²SCAN's split-off energies were typically 5% under the measured ones (in Carrier and Wei, arXiv:cond-mat/0403409), while its gaps are usually too narrow, and its spin splittings have had only one test against measurement (Sakano et al., arXiv:1205.3005)."}, "notes": ["The bands, and so the gap, were made self-consistent with spin–orbit coupling, with no atom moved.", "The crystal has an inversion, which with time reversal keeps every level twofold, so no band's spins are split.", "Coordinates of k are in the reciprocal axes of the conventional cell.", "The remaining notes are on the crystal's structure and ground state.", "In a crystal of molecules, the gap in r²SCAN+rVV10 was typically 35 to 45% narrower than by G₀W₀ in our tests."], "values": {"r²SCAN_gap_without_the_coupling_eV": 2.38, "r²SCAN_gap_with_the_coupling_eV": 2.38, "valence_top_at": "near k = (0, 0.08, −0.25)", "conduction_bottom_at": "zone-boundary point k = (0.5, 0.5, 0.5)", "valence_spin_splitting_meV": 0, "valence_spin_splitting_coefficient_α_eV_Å": 0, "conduction_spin_splitting_meV": 0, "conduction_spin_splitting_coefficient_α_eV_Å": 0}, "structure": {"cell": {"a": 7.007, "b": 9.516, "c": 12.164, "alpha": 74.92, "beta": 81.36, "gamma": 86.77}, "sites": [["Ti", "2i", 0.087, 0.4584, 0.2252], ["H", "2i", 0.0211, 0.0863, 0.8212], ["H", "2i", 0.0028, 0.3941, 0.5816], ["H", "2i", 0.0069, 1.0047, 0.3309], ["H", "2i", 0.1569, 0.3293, 0.9237], ["H", "2i", 0.17, 0.0585, 0.024], ["H", "2i", 0.1844, 0.029, 0.4854], ["H", "2i", 0.2384, 0.61, 0.5766], ["H", "2i", 0.3376, 0.5673, 0.7872], ["H", "2i", 0.3861, 0.0836, 0.8395], ["H", "2i", 0.4088, 0.672, 0.2603], ["H", "2i", 0.417, 0.3061, 0.5841], ["H", "2i", 0.4715, 0.8707, 0.5302], ["H", "2i", 0.4453, 0.1346, 0.2071], ["H", "2i", 0.4967, 0.6222, 0.9304], ["C", "2i", 0.045, 0.3133, 0.7648], ["C", "2i", 0.0708, 0.4064, 0.6523], ["C", "2i", 0.0786, 0.8198, 0.1937], ["C", "2i", 0.1326, 0.9359, 0.3501], ["C", "2i", 0.1541, 0.3709, 0.8322], ["C", "2i", 0.1953, 0.5199, 0.6498], ["C", "2i", 0.1941, 0.8362, 0.2856], ["C", "2i", 0.2048, 0.828, 0.0795], ["C", "2i", 0.2327, 0.9494, 0.4373], ["C", "2i", 0.2482, 0.4969, 0.7606], ["C", "2i", 0.2393, 0.9629, 0.0015], ["C", "2i", 0.2966, 0.7055, 0.0501], ["C", "2i", 0.3579, 0.7499, 0.3097], ["C", "2i", 0.361, 0.9772, 0.8982], ["C", "2i", 0.3947, 0.8622, 0.4614], ["C", "2i", 0.4247, 0.7193, 0.9484], ["C", "2i", 0.4558, 0.855, 0.8721], ["C", "2i", 0.4573, 0.7626, 0.3971], ["O", "2i", 0.2633, 0.57, 0.1192], ["Cl", "2i", 0.0314, 0.2758, 0.1483], ["Cl", "2i", 0.2602, 0.3485, 0.3674]], "relaxed_in": "r²SCAN+rVV10", "starting_structure": "a measured one from the Crystallography Open Database"}, "ground_state": {"method": "r²SCAN+rVV10", "program": "dft", "energy_above_hull_meV_per_atom": 168, "magnetic_order": "none"}, "notes_on_the_results": {"notes": ["Without the coupling, neither edge is a threefold level that lies clear of the other bands, so no split-off energy is given.", "The remaining notes are on the crystal's structure and ground state.", "Its volume ends 5% smaller than in the measured structure from which it began. The calculation leaves out thermal and zero-point expansion."]}, "run_times": {"this_property": ["r²SCAN single point, 2 runs (72 atoms): 14 s (18 k-points) and 50 s (60 k-points) on 16 vCPUs (Intel Xeon).", "r²SCAN single point with band energies, 2 runs (72 atoms, 18 k-points): 46 s (bands at 47 k-points) and 53 s (bands at 84 k-points) on 16 vCPUs (Intel Xeon).", "r²SCAN+SOC single point with band energies (72 atoms, 18 k-points, with a search for the band edges over many further k-points): 76 s on 16 vCPUs (Intel Xeon).", "Together these used 64 vCPU-minutes."]}}